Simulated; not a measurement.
{"formula": "Cu2ZnSiTe2Se2", "space_group": "Fmm2", "property": "surface energy and band edges", "of": {"face": "(0 1 0)", "terminations": ["Cu2Te2, with ZnSiSe2 at 2.05 Å beneath it as cut", "ZnSiSe2, with Cu2Te2 at 2.05 Å beneath it as cut"]}, "method": {"name": "r²SCAN on a slab", "program": "dft"}, "notes": ["The cut breaks 4.3 Cu–Se (2.41 Å), 2.2 Si–Te (2.52 Å) and 2.2 Zn–Te (2.63 Å) bonds per nm², for the two new faces together.", "The slab's two sides differ, so its energy and stress are their means, and any pair of numbers is in the order of the terminations.", "The slab is bare and stoichiometric. A learned potential (PET-OMat) chose its cut.", "The values leave out spin–orbit coupling.", "The remaining notes are on the crystal's structure and ground state.", "r²SCAN puts Cu's and Ag's filled d levels too high, so such a compound's gap is typically 0.6 to 1.1 eV too narrow, and can close."], "caution": "Some of these results are doubtful; see the notes after them.", "values": {"mean_surface_energy_J_per_m2": null, "ionisation_energy_eV": null, "electron_affinity_eV": null}, "structure": {"cell": {"a": 8.094, "b": 8.215, "c": 11.456}, "sites": [["Cu", "8b", 0.25, 0.25, 0], ["Zn", "4a", 0, 0, 0.2297], ["Si", "4a", 0, 0, 0.7298], ["Te", "8c", 0, 0.2421, 0.8653], ["Se", "8d", 0.2351, 0, 0.6103]], "relaxed_in": "r²SCAN", "starting_structure": "a calculated one from the Open Quantum Materials Database", "slab": {"atoms": 40, "thickness_A": 20.5, "surface_cell": {"a": 7.01, "b": 7.01, "gamma": 109.5}}}, "ground_state": {"method": "r²SCAN", "program": "dft", "energy_above_hull_meV_per_atom": 48, "magnetic_order": "none"}, "notes_on_the_results": {"notes": ["As cut, the slab has an electric field inside, from a polar cut or from charge that passes between its sides, and it wasn't relaxed. Another termination of this face needn't have one. Such a field tilts a slab's levels, and makes its energy depend on its thickness. So its figures are unreliable, and none is given as a value."], "on_the_method": {"known_error": "None applies, since it gives no value."}}, "run_times": {"this_property": ["The learned potential PET-OMat, first guess at the structure, which DFT may not use (8 atoms): 9 s on 4 vCPUs (AMD EPYC).", "The learned potential PET-OMat, screening and relaxations of candidate slabs, 4 runs (at most 128 atoms): from 42 s (1 face) to 5.1 min (13 faces) on 16 vCPUs (AMD EPYC), summing to 8.2 min.", "r²SCAN single point, 16 runs: from 18 s (8 atoms, 1,024 k-points) to 4.1 min (64 atoms, 40 k-points, cell with vacuum) on 16 vCPUs (AMD EPYC), summing to 17 min.", "r²SCAN single point, 7 runs: from 18 s (8 atoms, 150 k-points) to 85 s (24 atoms, 16 k-points, cell with vacuum) on 4 vCPUs (AMD EPYC), summing to 4.7 min.", "r²SCAN relaxation in a fixed cell, 6 runs (cell with vacuum): from 36 s (24 atoms, 16 k-points, 5 steps) to 2.9 min (64 atoms, 12 k-points, 6 steps) on 16 vCPUs (AMD EPYC), summing to 7.8 min.", "r²SCAN single point with band energies, 3 runs (cell with vacuum): from 80 s (40 atoms, 16 k-points, bands at 20 k-points) to 3.8 min (64 atoms, 12 k-points, bands at 17 k-points) on 16 vCPUs (AMD EPYC), summing to 6.5 min.", "r²SCAN single point with band energies, 2 runs (8 atoms, bands at 1 k-point): 11 s (75 k-points) and 13 s (5×5×5 k-mesh) on 4 vCPUs (AMD EPYC).", "HSE06 single point with band energies (8 atoms, 75 k-points, bands at 2 k-points): 38 s on 16 vCPUs (AMD EPYC).", "HSE06 single point (8 atoms, 75 k-points): 49 s on 16 vCPUs (AMD EPYC).", "HSE06 single point, 3 runs (cell with vacuum): from 90 s (24 atoms, 9 k-points) to 4.2 min (48 atoms, 6 k-points) on 16 vCPUs (AMD EPYC), summing to 7.3 min.", "Together these used 13 vCPU-hours.", "These runs were for 6 cuts of its faces together."]}}